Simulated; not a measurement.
{"formula": "Nb2VO6", "space_group": "P4_2/mnm", "property": "effective masses", "method": {"name": "r²SCAN+U without spin–orbit coupling or phonons, as the bare bands' conductivity masses, averaged over each edge's carriers at 300 K", "program": "The DFT code and BoltzTraP2 26.3.1"}, "notes": ["A carrier's mass is the harmonic mean over directions.", "The distance to the next band is the least at one k-point, among the states within 0.1 eV of the edge.", "The masses are averaged over magnetic domains.", "The moments are held in their order, which a real crystal may have lost at 300 K. Another order, even of nearly the same energy, can halve or double a heavy mass.", "These masses can depend strongly on the U, and with the same U two codes differed by a quarter in one of our tests. Real carriers in such a crystal may hop as small polarons, which are left out.", "The remaining notes are on the crystal's structure and ground state.", "In our tests on oxides, the gap in r²SCAN with a U missed measured ones by 0.5 eV on average, and was about as often too wide as too narrow.", "r²SCAN+U can choose the wrong magnetic order, or give one to a crystal that really has none."], "caution": "Some of these results are doubtful; see the notes after them.", "values": {"electron_mass_mₑ": 2.3, "electron_masses_by_direction_mₑ": {"in the ab plane": 6.7, "along c": 1.0}, "electron_density_of_states_mass_mₑ": 4.4, "effective_density_of_conduction_states_at_300_K_per_cm3": 2.3e+20, "distance_to_the_next_conduction_band_of_its_spin_eV": 0.05, "hole_mass_mₑ": 4.2, "hole_masses_by_direction_mₑ": {"in the ab plane": 5.1, "along c": 3.1}, "hole_density_of_states_mass_mₑ": 6.2, "effective_density_of_valence_states_at_300_K_per_cm3": 3.9e+20, "distance_to_the_next_valence_band_of_its_spin_eV": 0.04}, "structure": {"cell": {"a": 4.778, "c": 9.097}, "sites": [["Nb", "4e", 0, 0, 0.3302], ["V", "2a", 0, 0, 0], ["O", "4f", 0.311, 0.311, 0], ["O", "8j", 0.2966, 0.2966, 0.326]], "relaxed_in": "r²SCAN+U (U = 1 eV on V)", "starting_structure": "a guess, made by putting other elements into another crystal's structure, and relaxing or resizing it with learned potentials"}, "ground_state": {"method": "r²SCAN+U", "program": "dft", "energy_above_hull_meV_per_atom": 0, "magnetic_order": "antiferromagnetic"}, "notes_on_the_results": {"notes": ["The gap of these bands, 0.32 eV, is well under HSE06's, 0.85, but HSE06 can overstate the gaps of such compounds, so either may be the nearer.", "The real crystal may be a metal, without these band edges.", "The magnetic cell is twice as large as the crystal's primitive cell. That folds the bands, so the next band can be the same one, brought from another wavevector."], "on_the_method": {"known_error": "We have no test on magnets or on bands as narrow as its holes', whose masses depend strongly on the functional and the U, and whose real carriers often hop as small polarons."}}, "run_times": {"this_property": ["r²SCAN+U single point with band energies, 6 runs (36 atoms, 216 k-points, spin-polarised): from 80 s (bands at 2 k-points) to 7.5 min (bands at 320 k-points) on 16 vCPUs (AMD EPYC), summing to 30 min.", "BoltzTraP2, band interpolation and Boltzmann transport (36 atoms, 20 bands, 458 irreducible k-points): 9 s on 4 vCPUs (AMD EPYC).", "Together these used 7.9 vCPU-hours."]}}